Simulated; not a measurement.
{"formula": "NaTl2InCl4", "space_group": "P2/m", "property": "electric field gradients and quadrupole couplings", "method": {"name": "r²SCAN+rVV10", "program": "dft", "known_error": "In our tests on 74 crystals, 83 quadrupole couplings of various elements lay typically 10% from the measured ones, and within 25% four times in five, though small ones can be far off."}, "notes": ["The gradients are for atoms at rest. Vzz is the tensor's principal value of largest size. A coupling is the size of eQVzz/h, for the isotope's tabulated quadrupole moment Q (Stone, IAEA, INDC(NDS)-0833, 2021). A site's number counts its element's sites in the structure's order.", "Spin–orbit coupling is left out, which can move the gradients at and beside Tl and In. In our tests it moved some heavy elements' by next to nothing, and Bi's in Bi₂Se₃ by over half.", "We haven't compared a gradient at Tl1 and Tl2 with measurement, so the known error doesn't cover it.", "The remaining notes are on the crystal's structure and ground state.", "Without spin–orbit coupling, the gap in r²SCAN+rVV10 of a halide of Tl or Pb is typically about 10% too narrow.", "With spin–orbit coupling a gap in r²SCAN+rVV10 is usually too narrow, so it needn't be nearer the real one than the gap without."], "structure": {"cell": {"a": 7.559, "b": 4.283, "c": 7.656, "beta": 108.43}, "sites": [["Na", "1a", 0, 0, 0], ["Tl", "1e", 0.5, 0.5, 0], ["Tl", "1g", 0.5, 0, 0.5], ["In", "1f", 0, 0.5, 0.5], ["Cl", "2m", 0.2305, 0, 0.7651], ["Cl", "2n", 0.2228, 0.5, 0.2248]], "relaxed_in": "r²SCAN+rVV10", "starting_structure": "a calculated one from the Alexandria database"}, "values": {"sites": {"Na": {"Vzz_1e21_V_per_m2": 0.182, "asymmetry": 0.53, "isotope": "23Na", "quadrupole_coupling_size_MHz": 0.458, "highest_NQR_line_MHz": 0.239}, "Tl1": {"Vzz_1e21_V_per_m2": -4.33, "asymmetry": 0.42}, "Tl2": {"Vzz_1e21_V_per_m2": -3.41, "asymmetry": 0.02}, "In": {"Vzz_1e21_V_per_m2": -1.65, "asymmetry": 0.62, "isotope": "115In", "quadrupole_coupling_size_MHz": 30.9, "highest_NQR_line_MHz": 4.98}, "Cl1": {"Vzz_1e21_V_per_m2": -0.33, "asymmetry": 0.58, "Vzz_axis": "along b", "isotope": "35Cl", "quadrupole_coupling_size_MHz": 0.659, "highest_NQR_line_MHz": 0.348}, "Cl2": {"Vzz_1e21_V_per_m2": 0.34, "asymmetry": 0.3, "Vzz_axis": "at 48° to its shortest bond (to Na)", "isotope": "35Cl", "quadrupole_coupling_size_MHz": 0.669, "highest_NQR_line_MHz": 0.34}}}, "ground_state": {"method": "r²SCAN+rVV10", "program": "dft", "energy_above_hull_meV_per_atom": 76, "magnetic_order": "none"}, "notes_on_the_results": {"notes": ["By Löwdin's projections, Cl1's p orbital along the axis of Vzz holds 1.81 electrons, and the two across it 1.83 each on average; Cl2's p orbital along the axis of Vzz holds 1.85 electrons, and the two across it 1.84 each on average. These counts move charge from anions to cations, so they compare only between sites with like neighbours, and to about 0.03 electron. In our tests an imbalance of under 0.2 electron followed the gradient poorly."]}, "run_times": {"this_property": ["r²SCAN+rVV10 single point with electric field gradients (8 atoms, 168 k-points): 10 s on 4 vCPUs (AMD EPYC).", "r²SCAN+rVV10 single point (8 atoms, 168 k-points): 13 s on 4 vCPUs (AMD EPYC).", "Together these used 92 vCPU-seconds."]}}